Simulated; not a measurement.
{"material": "HfNi₂Ga on c-BN(110)", "family": "contacts to nitride semiconductors", "design": {"semiconductor": "c-BN", "face": "(110)", "contact": "HfNi2Ga"}, "name": "HfNi₂Ga on c-BN(110)", "semiconductor": "c-BN", "semiconductor_face": "(110)", "contact": "HfNi2Ga", "contact_structure": "relaxed from COD 1523077", "contact_space_group": "Fm-3m", "spin": "none, so any magnetic order is left out", "terminating_element": null, "segregated_element": null, "method": "Periodic cells of alternating semiconductor and contact, each with two interfaces and its own orientation of the contact, which takes the strain. The learned potential PET-MAD chose each cell's endings and arrangement. Our DFT code then relaxed all but the semiconductor's middle in r²SCAN (PAW, 480 eV). A barrier joins r²SCAN's Fermi level to the bulk's HSE06 band edges through the electrostatic potential in that middle, with spin–orbit coupling in the valence edge. It and the interface energy are means of the cell's two interfaces. The interface energy is against the bulk semiconductor and the strained contact, whose strain energy is the learned potential's, at the chemical potentials given, which are in the middle of any range that is left free, and against the pure element for any added atoms. That with no reservoir has each cell at the potentials that favour it least, of those that the two crystals allow. A relaxation has settled once its forces are under 0.12 eV/Å and the next step promises under 0.03 eV, or once they are under 0.35 eV/Å and two steps have gained under 0.03 eV.", "check_against_measurements": {"summary": "This method failed its comparison with measurements on such contacts. Against published electron barriers of 13 contacts on GaN and AlN, it was 1.16 eV off (root mean square), though studies of n-type and p-type layers differ by more than that among themselves. Within one study, the difference between two contacts was 1.00 eV off, which is worse than the 0.42 eV of predicting none. AlGaN₂, BN, most compounds and interface energies are unchecked. That comparison came before the search was made to favour stoichiometric faces, and a rerun of most of its cases was still worse than predicting none. The calculated gaps of GaN and AlN are 3.15 and 5.61 eV, against a measured 3.43 (Liu et al., MRS Proceedings) and 6.02 (Physical Review B 82, 075208, 2010). So these values are this method's, and aren't known to be a real contact's.", "properties": {}}, "notes": ["every interface is clean and at 0 K; the search lets the outer 3 to 4 Å of each crystal mix, which for a reactive metal can take up most or all of the contact, as that may be only 11 Å thick", "the search is short and can miss the lowest arrangement, and the barriers have no image lowering or band bending", "the k-mesh is shifted to leave out the zone's centre, so states at a band's very edge aren't sampled; a negative barrier means that the Fermi level lies in the band, and its size is rough", "VASP supplied the band edges' small steps from the k-mesh to the true extrema, and the spin–orbit shift", "in choosing the cells, any more or less N than a stoichiometric face has was priced at whichever end of the semiconductor's range of chemical potentials favours it least"], "electron_barrier_eV": 2.88, "hole_barrier_eV": 2.9, "hse06_band_gap_eV": 5.78, "interface_energy_J_per_m2": 3.26, "interface_energy_with_no_reservoir_J_per_m2": 3.54, "values_are": "means over the cells", "cells_without_a_result": 0, "barrier_standard_error_eV": 0.16, "barrier_standard_error_is": "from the 0.27 eV by which such a contact's cells usually scatter", "chemical_potentials_against_the_elements_eV": {"B": -1.32, "N": -1.32, "Hf": -0.74, "Ni": -0.37, "Ga": -0.74}, "cells": [{"contact_face": "(111)", "contact_strains_percent": [5.0, -6.7], "area_angstrom2": 46.2, "formula": "B75Ga9Hf12N75Ni22", "electron_barrier_eV": 2.74, "hole_barrier_eV": 3.04, "interface_energy_J_per_m2": 3.06, "rough_electron_barriers_at_the_semiconductors_upper_and_lower_faces_from_the_field_in_its_middle_eV": [2.61, 2.87], "k_mesh": [6, 4, 1], "largest_force_eV_per_angstrom": 0.276, "relaxation_settled": true, "thickest_mixed_layer_angstrom": 0.0, "contact_atoms": 43, "contact_atoms_over_3.6_angstrom_from_the_semiconductors": 28, "structure_from_the_learned_potential": {"lattice_angstrom": [[2.555, 3.613, 0.0], [-7.665, 7.227, 0.0], [1.987, -3.531, 32.752]], "species": ["Ga", "Ga", "Ga", "Ni", "Ni", "Ni", "Hf", "Hf", "Hf", "Ni", "Ni", "N", "N", "N", "B", "B", "N", "B", "B", "N", "B", "N", "N", "N", "B", "N", "B", "B", "B", "N", "B", "N", "N", "B", "B", "N", "N", "B", "B", "N", "B", "N", "B", "N", "N", "B", "N", "N", "B", "B", "B", "N", "N", "N", "N", "N", "B", "B", "B", "B", "B", "N", "N", "N", "N", "N", "B", "B", "B", "B", "B", "N", "N", "N", "N", "N", "B", "B", "B", "B", "B", "N", "N", "N", "N", "N", "B", "B", "B", "B", "B", "N", "N", "N", "N", "N", "B", "B", "B", "B", "B", "N", "N", "N", "N", "N", "B", "B", "B", "B", "B", "B", "N", "B", "N", "N", "B", "B", "N", "N", "B", "B", "N", "N", "N", "B", "B", "B", "N", "B", "N", "B", "B", "B", "B", "B", "N", "N", "N", "N", "N", "B", "B", "N", "B", "B", "B", "N", "N", "N", "N", "B", "B", "B", "B", "B", "N", "N", "N", "N", "N", "Ni", "Ni", "Hf", "Hf", "Hf", "Ni", "Ni", "Ni", "Ga", "Ga", "Ga", "Ni", "Ni", "Ni", "Hf", "Hf", "Hf", "Ni", "Ni", "Ni", "Ga", "Ga", "Ga", "Ni", "Ni", "Ni", "Hf", "Hf", "Hf", "Ni", "Ni", "Ni"], "cartesian_positions_angstrom": [[-2.941, 6.146, -12.233], [-1.259, 2.506, -12.234], [-4.788, 9.66, -12.159], [-5.112, 7.101, -11.459], [-3.343, 3.703, -11.395], [0.912, 3.691, -11.426], [0.715, 1.23, -10.424], [-1.177, 4.887, -10.361], [-3.126, 8.361, -10.318], [-3.51, 5.836, -9.85], [-1.485, 2.339, -9.819], [1.273, 4.479, -8.339], [-3.834, 4.474, -8.325], [-6.412, 8.059, -8.327], [-2.531, 3.653, -8.269], [-5.09, 7.307, -8.244], [-3.836, 8.119, -8.27], [-0.028, 3.661, -8.238], [-2.572, 7.23, -8.226], [-1.27, 4.495, -8.24], [-0.023, 0.143, -8.065], [-5.103, 6.309, -7.062], [0.002, 2.678, -7.045], [-5.125, 9.905, -7.051], [-3.834, 5.4, -7.039], [-2.558, 2.685, -7.04], [-3.814, 9.033, -7.034], [1.267, 1.805, -7.018], [-1.287, 1.808, -7.014], [-2.551, 6.289, -7.021], [-1.276, 5.414, -7.006], [-3.835, 4.507, -5.753], [-6.389, 8.115, -5.756], [-0.001, 3.602, -5.729], [-5.102, 7.218, -5.743], [1.277, 4.5, -5.746], [-3.833, 8.124, -5.752], [-2.558, 3.606, -5.74], [-2.55, 7.214, -5.735], [-1.27, 4.502, -5.736], [-0.002, -0.004, -5.71], [-0.0, 2.698, -4.474], [-3.834, 5.42, -4.466], [-5.117, 6.32, -4.484], [-5.113, 9.932, -4.473], [-3.833, 9.026, -4.464], [-2.553, 2.704, -4.474], [-2.556, 6.32, -4.471], [-1.281, 1.801, -4.457], [1.279, 1.801, -4.46], [-1.279, 5.415, -4.458], [-3.832, 8.13, -3.194], [-1.278, 4.517, -3.194], [-3.832, 4.517, -3.194], [-6.387, 8.13, -3.194], [1.278, 4.517, -3.194], [-5.11, 7.227, -3.194], [-2.555, 3.613, -3.194], [-2.555, 7.227, -3.194], [-7.665, 7.227, -3.194], [0.0, 3.613, -3.194], [-5.11, 6.323, -1.916], [-2.555, 2.71, -1.916], [-2.555, 6.323, -1.916], [-5.11, 9.936, -1.916], [0.0, 2.71, -1.916], [-3.832, 9.033, -1.916], [-1.278, 5.42, -1.916], [-3.832, 5.42, -1.916], [-6.387, 9.033, -1.916], [-1.278, 1.807, -1.916], [-3.832, 8.13, -0.639], [-1.278, 4.517, -0.639], [-3.832, 4.517, -0.639], [-6.387, 8.13, -0.639], [1.278, 4.517, -0.639], [-5.11, 7.227, -0.639], [-2.555, 3.613, -0.639], [-2.555, 7.227, -0.639], [-7.665, 7.227, -0.639], [0.0, 3.613, -0.639], [-5.11, 6.323, 0.639], [-2.555, 2.71, 0.639], [-2.555, 6.323, 0.639], [-5.11, 9.936, 0.639], [0.0, 2.71, 0.639], [-3.832, 9.033, 0.639], [-1.278, 5.42, 0.639], [-3.832, 5.42, 0.639], [-6.387, 9.033, 0.639], [-1.278, 1.807, 0.639], [-3.832, 8.13, 1.916], [-1.278, 4.517, 1.916], [-3.832, 4.517, 1.916], [-6.387, 8.13, 1.916], [1.278, 4.517, 1.916], [-5.11, 7.227, 1.916], [-2.555, 3.613, 1.916], [-2.555, 7.227, 1.916], [-7.665, 7.227, 1.916], [0.0, 3.613, 1.916], [-5.11, 6.323, 3.194], [-2.555, 2.71, 3.194], [-2.555, 6.323, 3.194], [-5.11, 9.936, 3.194], [0.0, 2.71, 3.194], [-3.832, 9.033, 3.194], [-1.278, 5.42, 3.194], [-3.832, 5.42, 3.194], [-6.387, 9.033, 3.194], [-1.278, 1.807, 3.194], [-5.106, 7.223, 4.462], [-3.832, 8.126, 4.469], [-0.0, -0.001, 4.465], [-3.836, 4.5, 4.469], [-6.385, 8.123, 4.466], [-2.559, 3.601, 4.461], [-2.562, 7.222, 4.451], [1.271, 4.513, 4.476], [-1.283, 4.501, 4.476], [0.001, 3.605, 4.458], [-3.833, 5.408, 5.728], [-5.109, 6.302, 5.736], [-5.11, 9.922, 5.743], [-2.558, 6.31, 5.736], [1.281, 1.794, 5.732], [-3.833, 9.023, 5.732], [-1.275, 5.419, 5.734], [-2.553, 2.702, 5.752], [-1.276, 1.799, 5.745], [0.001, 2.697, 5.741], [-2.555, 7.223, 6.989], [0.0, -0.01, 7.0], [-2.55, 3.618, 6.996], [-5.1, 7.216, 6.992], [0.008, 3.611, 6.995], [-6.384, 8.109, 7.002], [-3.828, 8.118, 7.006], [-3.829, 4.501, 7.018], [1.281, 4.514, 7.03], [-1.274, 4.513, 7.026], [-3.826, 9.041, 8.279], [1.277, 1.781, 8.275], [-5.11, 9.893, 8.296], [-3.843, 5.411, 8.275], [-1.273, 5.418, 8.29], [-1.269, 1.817, 8.305], [-5.106, 6.29, 8.301], [0.003, 2.676, 8.307], [-2.557, 6.27, 8.317], [-2.553, 2.69, 8.336], [-2.551, 3.747, 9.41], [-0.016, 0.058, 9.446], [0.028, 3.678, 9.435], [-2.59, 7.294, 9.439], [-5.1, 7.289, 9.472], [-3.832, 8.086, 9.47], [1.268, 4.466, 9.506], [-6.396, 8.063, 9.505], [-3.843, 4.449, 9.573], [-1.263, 4.463, 9.597], [1.469, 3.667, 11.254], [-3.976, 7.468, 11.264], [-4.372, 5.059, 11.635], [-6.409, 8.429, 11.652], [-0.642, 5.016, 11.705], [-0.738, 2.551, 12.699], [-4.232, 9.644, 12.698], [-2.422, 6.335, 12.834], [-2.721, 3.783, 13.479], [1.393, 3.725, 13.603], [-4.636, 7.26, 13.602], [-6.623, 8.476, 14.412], [-4.874, 4.853, 14.332], [-0.585, 5.038, 14.376], [-4.397, 9.626, 15.309], [-2.741, 6.044, 15.4], [-0.946, 2.571, 15.34], [1.229, 3.702, 16.121], [-4.894, 7.188, 16.111], [-3.195, 3.583, 16.026], [-6.613, 8.573, 17.038], [-4.948, 4.912, 17.048], [-0.599, 4.994, 17.052], [-4.214, 9.845, 17.966], [-2.372, 6.311, 18.062], [-0.669, 2.716, 17.983], [-4.603, 7.365, 18.74], [-2.82, 3.845, 18.706], [1.402, 3.884, 18.78], [-6.608, 8.663, 19.664], [-4.976, 4.903, 19.667], [-0.684, 5.036, 19.753]]}, "structure_relaxed_in_r2scan": {"lattice_angstrom": [[2.555, 3.613, 0.0], [-7.665, 7.227, 0.0], [2.005, -3.586, 32.738]], "species": ["Ga", "Ga", "Ga", "Ni", "Ni", "Ni", "Hf", "Hf", "Hf", "Ni", "Ni", "N", "N", "N", "B", "B", "N", "B", "B", "N", "B", "N", "N", "N", "B", "N", "B", "B", "B", "N", "B", "N", "N", "B", "B", "N", "N", "B", "B", "N", "B", "N", "B", "N", "N", "B", "N", "N", "B", "B", "B", "N", "N", "N", "N", "N", "B", "B", "B", "B", "B", "N", "N", "N", "N", "N", "B", "B", "B", "B", "B", "N", "N", "N", "N", "N", "B", "B", "B", "B", "B", "N", "N", "N", "N", "N", "B", "B", "B", "B", "B", "N", "N", "N", "N", "N", "B", "B", "B", "B", "B", "N", "N", "N", "N", "N", "B", "B", "B", "B", "B", "B", "N", "B", "N", "N", "B", "B", "N", "N", "B", "B", "N", "N", "N", "B", "B", "B", "N", "B", "N", "B", "B", "B", "B", "B", "N", "N", "N", "N", "N", "B", "B", "N", "B", "B", "B", "N", "N", "N", "N", "B", "B", "B", "B", "B", "N", "N", "N", "N", "N", "Ni", "Ni", "Hf", "Hf", "Hf", "Ni", "Ni", "Ni", "Ga", "Ga", "Ga", "Ni", "Ni", "Ni", "Hf", "Hf", "Hf", "Ni", "Ni", "Ni", "Ga", "Ga", "Ga", "Ni", "Ni", "Ni", "Hf", "Hf", "Hf", "Ni", "Ni", "Ni"], "cartesian_positions_angstrom": [[-2.959, 6.159, -12.224], [-1.277, 2.515, -12.199], [-4.81, 9.678, -12.161], [-5.137, 7.08, -11.482], [-3.315, 3.758, -11.416], [0.842, 3.658, -11.342], [0.724, 1.201, -10.419], [-1.214, 4.992, -10.305], [-3.186, 8.341, -10.305], [-3.566, 5.859, -9.821], [-1.45, 2.378, -9.8], [1.287, 4.5, -8.311], [-3.832, 4.483, -8.314], [-6.403, 8.07, -8.319], [-2.53, 3.658, -8.293], [-5.071, 7.294, -8.282], [-3.837, 8.15, -8.255], [-0.024, 3.67, -8.274], [-2.562, 7.217, -8.256], [-1.266, 4.521, -8.216], [-0.021, 0.168, -8.047], [-5.104, 6.319, -7.057], [0.004, 2.703, -7.044], [-5.126, 9.929, -7.035], [-3.834, 5.4, -7.056], [-2.551, 2.708, -7.026], [-3.815, 9.046, -7.042], [1.262, 1.818, -7.036], [-1.286, 1.83, -7.028], [-2.56, 6.307, -7.017], [-1.274, 5.439, -7.015], [-3.834, 4.505, -5.754], [-6.389, 8.131, -5.753], [-0.005, 3.619, -5.743], [-5.104, 7.224, -5.757], [1.277, 4.517, -5.745], [-3.838, 8.134, -5.746], [-2.552, 3.614, -5.743], [-2.558, 7.222, -5.746], [-1.274, 4.517, -5.732], [-0.005, 0.012, -5.713], [0.001, 2.703, -4.472], [-3.832, 5.412, -4.481], [-5.109, 6.321, -4.474], [-5.107, 9.935, -4.468], [-3.827, 9.029, -4.474], [-2.556, 2.706, -4.462], [-2.56, 6.321, -4.466], [-1.284, 1.808, -4.468], [1.28, 1.808, -4.469], [-1.281, 5.418, -4.468], [-3.832, 8.13, -3.194], [-1.278, 4.517, -3.194], [-3.832, 4.517, -3.194], [-6.387, 8.13, -3.194], [1.278, 4.517, -3.194], [-5.11, 7.227, -3.194], [-2.555, 3.613, -3.194], [-2.555, 7.227, -3.194], [-7.665, 7.227, -3.194], [0.0, 3.613, -3.194], [-5.11, 6.323, -1.916], [-2.555, 2.71, -1.916], [-2.555, 6.323, -1.916], [-5.11, 9.936, -1.916], [0.0, 2.71, -1.916], [-3.832, 9.033, -1.916], [-1.278, 5.42, -1.916], [-3.832, 5.42, -1.916], [-6.387, 9.033, -1.916], [-1.278, 1.807, -1.916], [-3.832, 8.13, -0.639], [-1.278, 4.517, -0.639], [-3.832, 4.517, -0.639], [-6.387, 8.13, -0.639], [1.278, 4.517, -0.639], [-5.11, 7.227, -0.639], [-2.555, 3.613, -0.639], [-2.555, 7.227, -0.639], [-7.665, 7.227, -0.639], [0.0, 3.613, -0.639], [-5.11, 6.323, 0.639], [-2.555, 2.71, 0.639], [-2.555, 6.323, 0.639], [-5.11, 9.936, 0.639], [0.0, 2.71, 0.639], [-3.832, 9.033, 0.639], [-1.278, 5.42, 0.639], [-3.832, 5.42, 0.639], [-6.387, 9.033, 0.639], [-1.278, 1.807, 0.639], [-3.832, 8.13, 1.916], [-1.278, 4.517, 1.916], [-3.832, 4.517, 1.916], [-6.387, 8.13, 1.916], [1.278, 4.517, 1.916], [-5.11, 7.227, 1.916], [-2.555, 3.613, 1.916], [-2.555, 7.227, 1.916], [-7.665, 7.227, 1.916], [0.0, 3.613, 1.916], [-5.11, 6.323, 3.194], [-2.555, 2.71, 3.194], [-2.555, 6.323, 3.194], [-5.11, 9.936, 3.194], [0.0, 2.71, 3.194], [-3.832, 9.033, 3.194], [-1.278, 5.42, 3.194], [-3.832, 5.42, 3.194], [-6.387, 9.033, 3.194], [-1.278, 1.807, 3.194], [-5.111, 7.227, 4.467], [-3.83, 8.124, 4.464], [0.003, -0.002, 4.469], [-3.832, 4.513, 4.468], [-6.388, 8.129, 4.464], [-2.554, 3.616, 4.466], [-2.555, 7.225, 4.467], [1.279, 4.513, 4.467], [-1.277, 4.516, 4.473], [0.001, 3.613, 4.47], [-3.836, 5.416, 5.742], [-5.109, 6.316, 5.74], [-5.109, 9.929, 5.739], [-2.554, 6.314, 5.744], [1.279, 1.799, 5.743], [-3.832, 9.024, 5.743], [-1.274, 5.418, 5.75], [-2.551, 2.709, 5.744], [-1.276, 1.798, 5.748], [-0.002, 2.705, 5.745], [-2.561, 7.221, 7.013], [-0.0, -0.001, 7.009], [-2.558, 3.626, 7.001], [-5.108, 7.228, 7.014], [0.005, 3.612, 7.019], [-6.389, 8.126, 7.012], [-3.829, 8.125, 7.014], [-3.838, 4.51, 7.022], [1.276, 4.517, 7.024], [-1.274, 4.517, 7.032], [-3.836, 9.068, 8.305], [1.281, 1.806, 8.301], [-5.118, 9.926, 8.298], [-3.843, 5.424, 8.306], [-1.28, 5.432, 8.323], [-1.268, 1.83, 8.321], [-5.103, 6.306, 8.305], [0.002, 2.693, 8.312], [-2.56, 6.292, 8.322], [-2.557, 2.711, 8.329], [-2.547, 3.778, 9.397], [-0.013, 0.087, 9.462], [0.032, 3.675, 9.484], [-2.596, 7.3, 9.475], [-5.096, 7.31, 9.499], [-3.824, 8.113, 9.465], [1.264, 4.486, 9.497], [-6.393, 8.094, 9.503], [-3.835, 4.46, 9.569], [-1.268, 4.49, 9.589], [1.4, 3.641, 11.232], [-3.954, 7.487, 11.262], [-4.351, 5.089, 11.615], [-6.427, 8.378, 11.631], [-0.703, 4.996, 11.707], [-0.742, 2.561, 12.68], [-4.272, 9.638, 12.728], [-2.424, 6.36, 12.862], [-2.759, 3.77, 13.482], [1.36, 3.712, 13.582], [-4.667, 7.245, 13.584], [-6.642, 8.43, 14.389], [-4.913, 4.854, 14.338], [-0.655, 4.986, 14.359], [-4.442, 9.598, 15.312], [-2.795, 6.012, 15.402], [-0.989, 2.505, 15.308], [1.151, 3.638, 16.079], [-4.924, 7.158, 16.123], [-3.223, 3.535, 16.015], [-6.63, 8.542, 17.033], [-4.967, 4.879, 17.043], [-0.626, 4.956, 17.039], [-4.148, 9.854, 18.0], [-2.4, 6.282, 18.059], [-0.659, 2.69, 17.967], [-4.592, 7.392, 18.778], [-2.814, 3.795, 18.683], [1.421, 3.845, 18.769], [-6.632, 8.62, 19.722], [-4.914, 4.919, 19.668], [-0.688, 4.956, 19.74]]}}, {"contact_face": "(100)", "contact_strains_percent": [3.9, -2.1], "area_angstrom2": 55.4, "formula": "B96Ga15Hf15N96Ni24", "electron_barrier_eV": 2.94, "hole_barrier_eV": 2.84, "interface_energy_J_per_m2": 3.36, "k_mesh": [6, 2, 1], "largest_force_eV_per_angstrom": 0.201, "relaxation_settled": true, "thickest_mixed_layer_angstrom": 0.0, "contact_atoms": 54, "contact_atoms_over_3.6_angstrom_from_the_semiconductors": 38, "structure_from_the_learned_potential": {"lattice_angstrom": [[2.555, 3.613, 0.0], [-10.22, 7.227, 0.0], [3.013, -2.935, 35.052]], "species": ["Ga", "Hf", "Hf", "Ga", "Ga", "Hf", "Ni", "Ni", "Ni", "Ni", "Ni", "Ni", "Ga", "Hf", "Ga", "Ga", "Hf", "Hf", "N", "N", "B", "N", "N", "B", "N", "N", "B", "B", "B", "B", "N", "B", "N", "B", "N", "N", "B", "B", "N", "B", "B", "N", "N", "N", "N", "N", "B", "B", "N", "N", "B", "B", "B", "B", "N", "B", "B", "N", "B", "B", "N", "N", "N", "B", "B", "N", "B", "B", "N", "N", "B", "N", "B", "N", "B", "N", "B", "N", "N", "N", "N", "N", "N", "N", "B", "B", "B", "B", "B", "B", "N", "N", "N", "N", "N", "N", "B", "B", "B", "B", "B", "B", "N", "N", "N", "N", "N", "N", "B", "B", "B", "B", "B", "B", "N", "N", "N", "N", "N", "N", "B", "B", "B", "B", "B", "B", "N", "N", "N", "N", "N", "N", "B", "B", "B", "B", "B", "B", "N", "N", "N", "N", "N", "N", "B", "B", "B", "B", "B", "B", "B", "N", "B", "N", "N", "B", "B", "N", "N", "B", "N", "B", "B", "N", "B", "N", "N", "N", "B", "N", "B", "B", "B", "N", "B", "B", "B", "B", "N", "N", "B", "N", "N", "N", "B", "N", "N", "B", "B", "N", "B", "N", "N", "B", "B", "N", "B", "N", "B", "B", "B", "B", "N", "N", "B", "N", "N", "N", "B", "N", "Hf", "Hf", "Ga", "Ga", "Hf", "Ga", "Ni", "Ni", "Ni", "Ni", "Ni", "Ni", "Hf", "Ga", "Ga", "Hf", "Hf", "Ga", "Ni", "Ni", "Ni", "Ni", "Ni", "Ni", "Ga", "Ga", "Ga", "Hf", "Hf", "Hf", "Ni", "Ni", "Ni", "Ni", "Ni", "Ni"], "cartesian_positions_angstrom": [[-2.165, 1.854, -14.618], [-2.58, 4.96, -14.575], [0.892, 2.507, -14.566], [-5.482, 4.475, -14.534], [-8.922, 6.769, -14.497], [-5.911, 7.534, -14.453], [-3.88, 3.148, -13.175], [-1.026, 3.504, -13.137], [-0.394, 0.782, -13.029], [-4.097, 6.41, -12.989], [-6.957, 5.68, -12.945], [-7.845, 8.373, -12.859], [0.739, 2.603, -11.748], [-2.371, 1.901, -11.658], [-2.522, 4.895, -11.63], [-5.797, 7.461, -11.517], [-8.972, 6.54, -11.47], [-5.241, 4.346, -11.402], [-5.16, 6.216, -9.625], [0.041, 2.61, -9.586], [-1.315, 5.507, -9.598], [-2.518, 2.608, -9.591], [-2.569, 6.405, -9.571], [-3.807, 5.5, -9.558], [-7.63, 9.874, -9.524], [-7.716, 6.282, -9.498], [-6.382, 9.025, -9.398], [-6.442, 5.543, -9.38], [-1.247, 1.919, -9.347], [1.318, 1.937, -9.33], [-1.287, 4.497, -8.38], [-2.547, 3.609, -8.348], [-3.813, 4.504, -8.333], [-0.0, 3.63, -8.315], [-3.862, 8.085, -8.311], [1.296, 4.475, -8.306], [-5.102, 3.618, -8.299], [-5.122, 7.177, -8.295], [-8.922, 8.095, -8.288], [-10.195, 7.213, -8.27], [-7.675, 7.191, -8.248], [-6.393, 8.041, -8.269], [-2.552, 2.708, -7.048], [-0.002, 2.711, -7.035], [-2.55, 6.32, -7.036], [-5.103, 6.288, -7.033], [-1.283, 5.414, -7.04], [-3.81, 5.41, -7.022], [-7.657, 9.924, -7.006], [-7.669, 6.295, -6.993], [-6.395, 5.397, -6.988], [-1.276, 1.813, -6.978], [1.278, 1.812, -6.971], [-6.38, 9.004, -6.979], [-1.274, 4.517, -5.766], [-2.548, 3.62, -5.748], [-5.095, 3.601, -5.751], [-3.825, 4.514, -5.755], [-5.106, 7.208, -5.738], [-0.006, 3.623, -5.74], [-3.826, 8.108, -5.741], [-1.28, 0.904, -5.739], [-8.939, 8.123, -5.741], [0.003, 0.002, -5.721], [-7.666, 7.21, -5.721], [-6.388, 8.109, -5.732], [-1.271, 5.42, -4.476], [-3.829, 5.415, -4.466], [-2.558, 2.718, -4.478], [-5.104, 6.315, -4.471], [-6.383, 5.419, -4.466], [-2.553, 6.316, -4.476], [-1.284, 1.818, -4.458], [-0.001, 2.71, -4.477], [-6.386, 9.034, -4.461], [-7.661, 9.936, -4.465], [1.282, 1.812, -4.465], [-7.664, 6.314, -4.459], [-6.387, 8.13, -3.194], [-3.832, 4.517, -3.194], [-6.387, 4.517, -3.194], [-1.278, 4.517, -3.194], [-8.942, 8.13, -3.194], [-1.278, 0.903, -3.194], [-7.665, 7.227, -3.194], [-5.11, 3.613, -3.194], [-5.11, 7.227, -3.194], [-2.555, 3.613, -3.194], [-10.22, 7.227, -3.194], [0.0, 3.613, -3.194], [-7.665, 6.323, -1.916], [-2.555, 6.323, -1.916], [-5.11, 6.323, -1.916], [-2.555, 2.71, -1.916], [-7.665, 9.936, -1.916], [0.0, 2.71, -1.916], [-6.387, 9.033, -1.916], [-3.832, 5.42, -1.916], [-6.387, 5.42, -1.916], [-1.278, 5.42, -1.916], [1.278, 1.807, -1.916], [-1.278, 1.807, -1.916], [-6.387, 8.13, -0.639], [-3.832, 4.517, -0.639], [-6.387, 4.517, -0.639], [-1.278, 4.517, -0.639], [-8.942, 8.13, -0.639], [-1.278, 0.903, -0.639], [-7.665, 7.227, -0.639], [-5.11, 3.613, -0.639], [-5.11, 7.227, -0.639], [-2.555, 3.613, -0.639], [0.0, 0.0, -0.639], [0.0, 3.613, -0.639], [-7.665, 6.323, 0.639], [-2.555, 6.323, 0.639], [-5.11, 6.323, 0.639], [-2.555, 2.71, 0.639], [-7.665, 9.936, 0.639], [0.0, 2.71, 0.639], [-6.387, 9.033, 0.639], [-3.832, 5.42, 0.639], [-6.387, 5.42, 0.639], [-1.278, 5.42, 0.639], [-8.942, 9.033, 0.639], [-1.278, 1.807, 0.639], [-6.387, 8.13, 1.916], [-3.832, 4.517, 1.916], [-6.387, 4.517, 1.916], [-1.278, 4.517, 1.916], [-8.942, 8.13, 1.916], [-1.278, 0.903, 1.916], [-7.665, 7.227, 1.916], [-5.11, 3.613, 1.916], [-5.11, 7.227, 1.916], [-2.555, 3.613, 1.916], [-10.22, 7.227, 1.916], [0.0, 3.613, 1.916], [-7.665, 6.323, 3.194], [-2.555, 6.323, 3.194], [-5.11, 6.323, 3.194], [-2.555, 2.71, 3.194], [-7.665, 9.936, 3.194], [0.0, 2.71, 3.194], [-6.387, 9.033, 3.194], [-3.832, 5.42, 3.194], [-6.387, 5.42, 3.194], [-1.278, 5.42, 3.194], [1.278, 1.807, 3.194], [-1.278, 1.807, 3.194], [0.005, 3.613, 4.457], [-1.277, 0.901, 4.462], [-2.558, 3.617, 4.462], [-6.386, 8.127, 4.474], [-1.279, 4.513, 4.47], [-7.66, 7.221, 4.472], [-0.001, -0.004, 4.462], [-3.835, 4.524, 4.481], [-8.94, 8.119, 4.471], [-5.113, 3.621, 4.463], [-6.39, 4.519, 4.482], [-5.11, 7.228, 4.472], [-1.281, 1.803, 5.719], [-0.001, 2.7, 5.733], [-1.281, 5.422, 5.725], [-7.664, 9.926, 5.747], [-2.563, 2.706, 5.738], [-2.555, 6.326, 5.742], [-6.376, 9.027, 5.75], [-7.657, 6.32, 5.759], [1.279, 1.794, 5.736], [-3.84, 5.44, 5.747], [-6.388, 5.423, 5.753], [-5.119, 6.331, 5.766], [2.545, 3.608, 6.984], [-2.564, 3.619, 6.97], [-5.113, 3.623, 6.981], [0.001, 3.596, 6.974], [1.268, 4.503, 6.996], [-1.281, 4.506, 7.006], [-7.648, 7.222, 7.024], [-8.942, 8.105, 7.034], [-6.382, 8.136, 7.041], [-3.837, 4.526, 7.04], [-5.119, 7.23, 7.039], [-6.394, 4.515, 7.048], [-0.007, 2.644, 8.271], [-1.291, 1.785, 8.261], [-1.268, 5.4, 8.277], [-2.554, 2.673, 8.285], [1.268, 1.778, 8.291], [-7.693, 9.91, 8.302], [-2.541, 6.28, 8.308], [-3.838, 5.445, 8.318], [-6.387, 9.052, 8.304], [-7.648, 6.317, 8.337], [-6.382, 5.424, 8.346], [-5.12, 6.315, 8.377], [-2.531, 3.737, 9.334], [-5.087, 3.721, 9.352], [-0.06, 0.131, 9.384], [0.008, 3.619, 9.409], [1.227, 4.495, 9.515], [-1.257, 4.447, 9.53], [-7.653, 7.318, 9.564], [-3.791, 8.048, 9.593], [-6.415, 8.23, 9.578], [-3.802, 4.426, 9.595], [-5.15, 7.335, 9.597], [-9.005, 8.052, 9.637], [-6.511, 9.785, 11.415], [-0.054, 4.732, 11.481], [0.591, 2.056, 11.508], [-6.348, 6.734, 11.66], [-3.646, 7.374, 11.669], [-3.107, 4.455, 11.752], [-1.479, 2.943, 12.839], [1.98, 3.888, 12.945], [-7.938, 8.243, 12.999], [-1.683, 6.229, 13.03], [-4.842, 5.359, 13.171], [-5.151, 8.608, 13.206], [0.461, 2.132, 14.456], [0.038, 4.996, 14.495], [-6.776, 9.913, 14.555], [-2.929, 4.313, 14.558], [-6.41, 6.815, 14.602], [-3.435, 7.322, 14.622], [1.791, 3.955, 15.93], [-5.118, 8.606, 16.007], [-1.725, 6.116, 15.938], [-1.14, 3.33, 16.138], [-8.13, 8.058, 16.087], [-4.63, 5.598, 16.082], [0.47, 2.062, 17.526], [-6.367, 6.82, 17.525], [-2.916, 4.456, 17.542], [-6.811, 9.856, 17.517], [-3.352, 7.41, 17.551], [0.074, 5.124, 17.527], [-8.067, 8.021, 18.967], [-4.648, 5.598, 18.934], [-1.224, 3.342, 18.987], [1.69, 3.822, 19.094], [-5.063, 8.632, 19.049], [-1.537, 6.423, 19.165]]}, "structure_relaxed_in_r2scan": {"lattice_angstrom": [[2.555, 3.613, 0.0], [-10.22, 7.227, 0.0], [3.009, -2.838, 34.986]], "species": ["Ga", "Hf", "Hf", "Ga", "Ga", "Hf", "Ni", "Ni", "Ni", "Ni", "Ni", "Ni", "Ga", "Hf", "Ga", "Ga", "Hf", "Hf", "N", "N", "B", "N", "N", "B", "N", "N", "B", "B", "B", "B", "N", "B", "N", "B", "N", "N", "B", "B", "N", "B", "B", "N", "N", "N", "N", "N", "B", "B", "N", "N", "B", "B", "B", "B", "N", "B", "B", "N", "B", "B", "N", "N", "N", "B", "B", "N", "B", "B", "N", "N", "B", "N", "B", "N", "B", "N", "B", "N", "N", "N", "N", "N", "N", "N", "B", "B", "B", "B", "B", "B", "N", "N", "N", "N", "N", "N", "B", "B", "B", "B", "B", "B", "N", "N", "N", "N", "N", "N", "B", "B", "B", "B", "B", "B", "N", "N", "N", "N", "N", "N", "B", "B", "B", "B", "B", "B", "N", "N", "N", "N", "N", "N", "B", "B", "B", "B", "B", "B", "N", "N", "N", "N", "N", "N", "B", "B", "B", "B", "B", "B", "B", "N", "B", "N", "N", "B", "B", "N", "N", "B", "N", "B", "B", "N", "B", "N", "N", "N", "B", "N", "B", "B", "B", "N", "B", "B", "B", "B", "N", "N", "B", "N", "N", "N", "B", "N", "N", "B", "B", "N", "B", "N", "N", "B", "B", "N", "B", "N", "B", "B", "B", "B", "N", "N", "B", "N", "N", "N", "B", "N", "Hf", "Hf", "Ga", "Ga", "Hf", "Ga", "Ni", "Ni", "Ni", "Ni", "Ni", "Ni", "Hf", "Ga", "Ga", "Hf", "Hf", "Ga", "Ni", "Ni", "Ni", "Ni", "Ni", "Ni", "Ga", "Ga", "Ga", "Hf", "Hf", "Hf", "Ni", "Ni", "Ni", "Ni", "Ni", "Ni"], "cartesian_positions_angstrom": [[-2.18, 1.728, -14.585], [-2.539, 4.857, -14.495], [0.844, 2.361, -14.558], [-5.418, 4.467, -14.477], [-8.868, 6.734, -14.426], [-5.788, 7.53, -14.429], [-3.884, 3.085, -13.115], [-0.996, 3.31, -13.076], [-0.543, 0.509, -13.052], [-4.078, 6.337, -12.984], [-6.89, 5.78, -12.914], [-7.602, 8.556, -12.964], [0.702, 2.225, -11.694], [-2.435, 1.684, -11.637], [-2.53, 4.754, -11.564], [-5.721, 7.572, -11.436], [-8.882, 6.736, -11.398], [-5.236, 4.338, -11.344], [-5.16, 6.244, -9.637], [0.02, 2.7, -9.55], [-1.328, 5.512, -9.596], [-2.525, 2.606, -9.613], [-2.574, 6.427, -9.569], [-3.8, 5.514, -9.591], [-7.617, 9.898, -9.535], [-7.706, 6.317, -9.497], [-6.381, 9.045, -9.444], [-6.456, 5.544, -9.435], [-1.233, 1.977, -9.328], [1.309, 1.876, -9.536], [-1.295, 4.526, -8.346], [-2.553, 3.632, -8.342], [-3.819, 4.528, -8.335], [-0.0, 3.654, -8.329], [-3.863, 8.12, -8.301], [1.298, 4.51, -8.303], [-5.112, 3.646, -8.312], [-5.125, 7.209, -8.302], [-8.935, 8.131, -8.301], [-10.189, 7.224, -8.32], [-7.686, 7.232, -8.28], [-6.388, 8.083, -8.277], [-2.557, 2.712, -7.048], [0.001, 2.727, -7.023], [-2.554, 6.336, -7.025], [-5.11, 6.306, -7.033], [-1.286, 5.427, -7.044], [-3.82, 5.42, -7.036], [-7.66, 9.937, -7.016], [-7.673, 6.318, -6.994], [-6.402, 5.419, -7.001], [-1.271, 1.824, -6.997], [1.28, 1.817, -7.023], [-6.39, 9.027, -6.997], [-1.28, 4.518, -5.76], [-2.556, 3.613, -5.759], [-5.108, 3.612, -5.749], [-3.829, 4.515, -5.755], [-5.11, 7.217, -5.744], [-0.002, 3.619, -5.747], [-3.836, 8.124, -5.741], [-1.277, 0.906, -5.744], [-8.944, 8.132, -5.744], [0.003, -0.0, -5.745], [-7.669, 7.224, -5.734], [-6.386, 8.12, -5.736], [-1.279, 5.418, -4.476], [-3.829, 5.418, -4.474], [-2.559, 2.712, -4.475], [-5.109, 6.318, -4.47], [-6.389, 5.419, -4.465], [-2.553, 6.324, -4.47], [-1.28, 1.812, -4.467], [0.0, 2.711, -4.468], [-6.389, 9.031, -4.464], [-7.665, 9.937, -4.467], [1.278, 1.808, -4.47], [-7.667, 6.321, -4.462], [-6.387, 8.13, -3.194], [-3.832, 4.517, -3.194], [-6.387, 4.517, -3.194], [-1.278, 4.517, -3.194], [-8.942, 8.13, -3.194], [-1.278, 0.903, -3.194], [-7.665, 7.227, -3.194], [-5.11, 3.613, -3.194], [-5.11, 7.227, -3.194], [-2.555, 3.613, -3.194], [-10.22, 7.227, -3.194], [0.0, 3.613, -3.194], [-7.665, 6.323, -1.916], [-2.555, 6.323, -1.916], [-5.11, 6.323, -1.916], [-2.555, 2.71, -1.916], [-7.665, 9.936, -1.916], [0.0, 2.71, -1.916], [-6.387, 9.033, -1.916], [-3.832, 5.42, -1.916], [-6.387, 5.42, -1.916], [-1.278, 5.42, -1.916], [1.278, 1.807, -1.916], [-1.278, 1.807, -1.916], [-6.387, 8.13, -0.639], [-3.832, 4.517, -0.639], [-6.387, 4.517, -0.639], [-1.278, 4.517, -0.639], [-8.942, 8.13, -0.639], [-1.278, 0.903, -0.639], [-7.665, 7.227, -0.639], [-5.11, 3.613, -0.639], [-5.11, 7.227, -0.639], [-2.555, 3.613, -0.639], [0.0, 0.0, -0.639], [0.0, 3.613, -0.639], [-7.665, 6.323, 0.639], [-2.555, 6.323, 0.639], [-5.11, 6.323, 0.639], [-2.555, 2.71, 0.639], [-7.665, 9.936, 0.639], [0.0, 2.71, 0.639], [-6.387, 9.033, 0.639], [-3.832, 5.42, 0.639], [-6.387, 5.42, 0.639], [-1.278, 5.42, 0.639], [-8.942, 9.033, 0.639], [-1.278, 1.807, 0.639], [-6.387, 8.13, 1.916], [-3.832, 4.517, 1.916], [-6.387, 4.517, 1.916], [-1.278, 4.517, 1.916], [-8.942, 8.13, 1.916], [-1.278, 0.903, 1.916], [-7.665, 7.227, 1.916], [-5.11, 3.613, 1.916], [-5.11, 7.227, 1.916], [-2.555, 3.613, 1.916], [-10.22, 7.227, 1.916], [0.0, 3.613, 1.916], [-7.665, 6.323, 3.194], [-2.555, 6.323, 3.194], [-5.11, 6.323, 3.194], [-2.555, 2.71, 3.194], [-7.665, 9.936, 3.194], [0.0, 2.71, 3.194], [-6.387, 9.033, 3.194], [-3.832, 5.42, 3.194], [-6.387, 5.42, 3.194], [-1.278, 5.42, 3.194], [1.278, 1.807, 3.194], [-1.278, 1.807, 3.194], [-0.001, 3.611, 4.464], [-1.279, 0.9, 4.46], [-2.556, 3.615, 4.469], [-6.384, 8.129, 4.469], [-1.278, 4.517, 4.467], [-7.662, 7.225, 4.473], [-0.001, -0.005, 4.467], [-3.833, 4.52, 4.47], [-8.943, 8.124, 4.469], [-5.11, 3.617, 4.468], [-6.389, 4.516, 4.474], [-5.11, 7.225, 4.478], [-1.283, 1.8, 5.734], [-0.001, 2.697, 5.734], [-1.272, 5.417, 5.746], [-7.668, 9.926, 5.742], [-2.556, 2.712, 5.743], [-2.552, 6.323, 5.743], [-6.384, 9.029, 5.749], [-7.661, 6.32, 5.752], [1.277, 1.795, 5.744], [-3.835, 5.427, 5.75], [-6.39, 5.418, 5.758], [-5.113, 6.323, 5.762], [2.54, 3.61, 7.001], [-2.557, 3.621, 7.021], [-5.104, 3.624, 6.999], [-0.0, 3.603, 6.995], [1.27, 4.51, 6.995], [-1.275, 4.509, 7.013], [-7.651, 7.228, 7.033], [-8.942, 8.111, 7.032], [-6.384, 8.143, 7.028], [-3.836, 4.532, 7.027], [-5.117, 7.236, 7.045], [-6.385, 4.516, 7.047], [-0.002, 2.659, 8.274], [-1.298, 1.806, 8.284], [-1.25, 5.41, 8.314], [-2.551, 2.705, 8.299], [1.263, 1.787, 8.301], [-7.696, 9.927, 8.297], [-2.538, 6.308, 8.307], [-3.836, 5.457, 8.336], [-6.387, 9.072, 8.312], [-7.647, 6.341, 8.334], [-6.386, 5.439, 8.342], [-5.128, 6.332, 8.351], [-2.522, 3.682, 9.516], [-5.068, 3.772, 9.332], [-0.069, 0.116, 9.441], [0.007, 3.618, 9.442], [1.232, 4.504, 9.499], [-1.235, 4.471, 9.53], [-7.631, 7.33, 9.589], [-3.8, 8.034, 9.608], [-6.404, 8.242, 9.567], [-3.812, 4.486, 9.558], [-5.16, 7.327, 9.6], [-8.993, 8.052, 9.632], [-6.515, 9.79, 11.339], [0.015, 4.903, 11.4], [0.645, 2.152, 11.433], [-6.358, 6.629, 11.597], [-3.701, 7.208, 11.652], [-3.159, 4.095, 11.699], [-1.289, 3.046, 12.919], [2.013, 3.933, 12.916], [-7.928, 8.228, 12.974], [-1.845, 5.953, 13.035], [-4.787, 5.245, 13.131], [-5.155, 8.581, 13.134], [0.532, 2.083, 14.454], [0.058, 4.926, 14.418], [-6.754, 9.915, 14.526], [-2.987, 4.147, 14.557], [-6.39, 6.769, 14.519], [-3.476, 7.24, 14.574], [1.751, 3.922, 15.952], [-5.108, 8.576, 15.957], [-1.796, 5.96, 15.852], [-1.035, 3.384, 16.143], [-8.054, 8.027, 16.056], [-4.654, 5.511, 16.017], [0.497, 2.056, 17.51], [-6.359, 6.763, 17.47], [-2.883, 4.453, 17.529], [-6.784, 9.845, 17.488], [-3.348, 7.318, 17.51], [0.108, 5.2, 17.505], [-8.055, 8.042, 18.921], [-4.705, 5.513, 18.874], [-1.129, 3.405, 19.004], [1.694, 3.812, 19.064], [-5.052, 8.535, 19.009], [-1.463, 6.531, 19.176]]}}, {"contact_face": "(110)", "contact_strains_percent": [3.9, 3.9], "area_angstrom2": 27.7, "formula": "B48Ga7Hf7N48Ni14", "electron_barrier_eV": 2.97, "hole_barrier_eV": 2.81, "interface_energy_J_per_m2": 3.37, "k_mesh": [6, 4, 1], "largest_force_eV_per_angstrom": 0.304, "relaxation_settled": true, "thickest_mixed_layer_angstrom": 0.0, "contact_atoms": 28, "contact_atoms_over_3.6_angstrom_from_the_semiconductors": 20, "structure_from_the_learned_potential": {"lattice_angstrom": [[2.555, 3.613, 0.0], [-5.11, 3.613, 0.0], [-1.276, 1.796, 34.967]], "species": ["Hf", "Ni", "Ni", "Ga", "Ga", "Ni", "Hf", "Ni", "N", "N", "N", "B", "B", "B", "N", "B", "B", "N", "N", "B", "N", "N", "N", "B", "B", "B", "B", "B", "N", "B", "N", "N", "B", "B", "N", "N", "B", "N", "N", "N", "N", "B", "B", "B", "N", "N", "N", "B", "B", "B", "N", "N", "N", "B", "B", "B", "N", "N", "N", "B", "B", "B", "N", "N", "N", "B", "B", "B", "N", "N", "N", "B", "B", "B", "B", "N", "N", "B", "N", "B", "N", "N", "B", "B", "N", "B", "B", "B", "B", "N", "N", "N", "B", "N", "B", "N", "B", "N", "B", "B", "B", "N", "N", "N", "Ni", "Hf", "Ni", "Ga", "Ga", "Ni", "Ni", "Hf", "Ni", "Ga", "Hf", "Ni", "Ni", "Ga", "Hf", "Ni", "Ni", "Ga", "Hf", "Ni"], "cartesian_positions_angstrom": [[-1.28, 0.876, -13.476], [-1.39, 3.552, -13.403], [-3.869, 5.259, -13.366], [-1.318, 6.26, -13.31], [0.056, 2.851, -11.539], [-2.394, 1.746, -11.346], [-2.568, 4.45, -11.31], [-0.044, 0.394, -11.174], [-2.563, 6.264, -9.643], [-2.54, 2.737, -9.565], [-0.007, 2.665, -9.501], [-1.277, 1.878, -9.481], [-1.233, 5.53, -9.48], [1.235, 1.84, -9.47], [1.266, 4.484, -8.313], [2.542, 3.591, -8.298], [-0.008, 3.618, -8.298], [-1.267, 4.527, -8.298], [-3.843, 4.477, -8.29], [-2.542, 3.635, -8.27], [-2.566, 6.306, -7.025], [-2.547, 2.711, -7.021], [-0.005, 2.705, -7.019], [-1.275, 1.802, -7.002], [1.264, 1.797, -6.998], [-1.272, 5.428, -6.996], [0.002, 3.61, -5.735], [-0.001, -0.0, -5.735], [-3.834, 4.515, -5.744], [-2.549, 3.619, -5.733], [-1.272, 4.522, -5.743], [-1.277, 0.9, -5.748], [-1.271, 5.424, -4.46], [1.279, 1.804, -4.46], [-2.549, 2.711, -4.471], [-2.554, 6.317, -4.472], [-1.272, 1.808, -4.464], [0.004, 2.708, -4.467], [-1.278, 4.517, -3.194], [-3.832, 4.517, -3.194], [-1.278, 0.903, -3.194], [-2.555, 3.613, -3.194], [-5.11, 3.613, -3.194], [0.0, 3.613, -3.194], [-2.555, 2.71, -1.916], [-2.555, 6.323, -1.916], [0.0, 2.71, -1.916], [-1.278, 5.42, -1.916], [1.278, 1.807, -1.916], [-1.278, 1.807, -1.916], [-1.278, 4.517, -0.639], [-3.832, 4.517, -0.639], [-1.278, 0.903, -0.639], [-2.555, 3.613, -0.639], [0.0, 0.0, -0.639], [0.0, 3.613, -0.639], [-2.555, 2.71, 0.639], [-2.555, 6.323, 0.639], [0.0, 2.71, 0.639], [-1.278, 5.42, 0.639], [-3.832, 5.42, 0.639], [-1.278, 1.807, 0.639], [-1.278, 4.517, 1.916], [-3.832, 4.517, 1.916], [-1.278, 0.903, 1.916], [-2.555, 3.613, 1.916], [-5.11, 3.613, 1.916], [0.0, 3.613, 1.916], [-2.555, 2.71, 3.194], [-2.555, 6.323, 3.194], [0.0, 2.71, 3.194], [-1.278, 5.42, 3.194], [1.278, 1.807, 3.194], [-1.278, 1.807, 3.194], [-0.004, 3.613, 4.458], [-1.28, 4.516, 4.468], [-1.283, 0.898, 4.467], [-0.001, 0.004, 4.46], [-3.828, 4.51, 4.465], [-2.55, 3.608, 4.468], [-0.001, 2.698, 5.73], [-2.553, 6.321, 5.735], [1.284, 1.802, 5.729], [-1.28, 1.797, 5.736], [-2.556, 2.698, 5.747], [-1.279, 5.412, 5.739], [-0.003, 3.595, 6.989], [0.01, -0.003, 6.994], [-2.547, 3.598, 7.004], [-1.276, 4.498, 7.014], [-3.82, 4.506, 7.014], [-1.28, 0.882, 7.028], [1.291, 1.81, 8.268], [-0.002, 2.66, 8.28], [-1.276, 5.417, 8.293], [-2.546, 6.314, 8.291], [-1.28, 1.774, 8.304], [-2.554, 2.669, 8.317], [-0.042, 3.643, 9.459], [0.05, 0.097, 9.474], [-2.551, 3.679, 9.484], [-1.284, 4.471, 9.503], [-3.814, 4.535, 9.567], [1.275, 4.445, 9.641], [-1.327, 2.187, 11.173], [1.267, 2.633, 11.304], [-3.672, 3.534, 11.339], [-1.212, 4.646, 11.536], [-0.038, 0.83, 13.306], [-0.034, 3.433, 13.363], [-2.662, 5.355, 13.398], [-2.555, 2.674, 13.473], [-3.956, 3.652, 15.442], [-1.282, 4.489, 15.399], [1.27, 2.686, 15.494], [-1.15, 1.713, 15.436], [-0.102, 3.723, 17.482], [0.002, 0.879, 17.483], [-2.538, 2.704, 17.482], [-2.402, 5.339, 17.484], [-3.955, 3.651, 19.521], [-1.283, 4.487, 19.565], [1.268, 2.684, 19.472], [-1.151, 1.71, 19.53]]}, "structure_relaxed_in_r2scan": {"lattice_angstrom": [[2.555, 3.613, 0.0], [-5.11, 3.613, 0.0], [-1.288, 1.789, 34.937]], "species": ["Hf", "Ni", "Ni", "Ga", "Ga", "Ni", "Hf", "Ni", "N", "N", "N", "B", "B", "B", "N", "B", "B", "N", "N", "B", "N", "N", "N", "B", "B", "B", "B", "B", "N", "B", "N", "N", "B", "B", "N", "N", "B", "N", "N", "N", "N", "B", "B", "B", "N", "N", "N", "B", "B", "B", "N", "N", "N", "B", "B", "B", "N", "N", "N", "B", "B", "B", "N", "N", "N", "B", "B", "B", "N", "N", "N", "B", "B", "B", "B", "N", "N", "B", "N", "B", "N", "N", "B", "B", "N", "B", "B", "B", "B", "N", "N", "N", "B", "N", "B", "N", "B", "N", "B", "B", "B", "N", "N", "N", "Ni", "Hf", "Ni", "Ga", "Ga", "Ni", "Ni", "Hf", "Ni", "Ga", "Hf", "Ni", "Ni", "Ga", "Hf", "Ni", "Ni", "Ga", "Hf", "Ni"], "cartesian_positions_angstrom": [[-1.264, 0.919, -13.419], [-1.391, 3.542, -13.402], [-3.843, 5.371, -13.371], [-1.313, 6.308, -13.291], [0.053, 2.902, -11.511], [-2.425, 1.762, -11.333], [-2.556, 4.506, -11.325], [-0.008, 0.387, -11.165], [-2.564, 6.25, -9.649], [-2.535, 2.763, -9.57], [-0.014, 2.673, -9.498], [-1.276, 1.877, -9.51], [-1.218, 5.532, -9.51], [1.21, 1.822, -9.512], [1.279, 4.499, -8.314], [2.546, 3.593, -8.319], [0.005, 3.627, -8.313], [-1.258, 4.534, -8.307], [-3.847, 4.494, -8.288], [-2.545, 3.654, -8.301], [-2.562, 6.318, -7.027], [-2.548, 2.724, -7.023], [-0.0, 2.715, -7.013], [-1.274, 1.818, -7.023], [1.268, 1.804, -7.014], [-1.27, 5.434, -7.025], [0.001, 3.614, -5.742], [-0.002, 0.0, -5.744], [-3.836, 4.52, -5.739], [-2.553, 3.622, -5.745], [-1.274, 4.523, -5.751], [-1.276, 0.905, -5.754], [-1.274, 5.418, -4.471], [1.275, 1.811, -4.464], [-2.556, 2.714, -4.471], [-2.552, 6.319, -4.469], [-1.284, 1.805, -4.471], [-0.008, 2.707, -4.466], [-1.278, 4.517, -3.194], [-3.832, 4.517, -3.194], [-1.278, 0.903, -3.194], [-2.555, 3.613, -3.194], [-5.11, 3.613, -3.194], [0.0, 3.613, -3.194], [-2.555, 2.71, -1.916], [-2.555, 6.323, -1.916], [0.0, 2.71, -1.916], [-1.278, 5.42, -1.916], [1.278, 1.807, -1.916], [-1.278, 1.807, -1.916], [-1.278, 4.517, -0.639], [-3.832, 4.517, -0.639], [-1.278, 0.903, -0.639], [-2.555, 3.613, -0.639], [0.0, 0.0, -0.639], [0.0, 3.613, -0.639], [-2.555, 2.71, 0.639], [-2.555, 6.323, 0.639], [0.0, 2.71, 0.639], [-1.278, 5.42, 0.639], [-3.832, 5.42, 0.639], [-1.278, 1.807, 0.639], [-1.278, 4.517, 1.916], [-3.832, 4.517, 1.916], [-1.278, 0.903, 1.916], [-2.555, 3.613, 1.916], [-5.11, 3.613, 1.916], [0.0, 3.613, 1.916], [-2.555, 2.71, 3.194], [-2.555, 6.323, 3.194], [0.0, 2.71, 3.194], [-1.278, 5.42, 3.194], [1.278, 1.807, 3.194], [-1.278, 1.807, 3.194], [0.0, 3.612, 4.468], [-1.276, 4.516, 4.467], [-1.278, 0.902, 4.47], [0.0, 0.001, 4.469], [-3.832, 4.516, 4.469], [-2.553, 3.614, 4.47], [-0.002, 2.71, 5.745], [-2.551, 6.329, 5.746], [1.281, 1.812, 5.742], [-1.279, 1.805, 5.748], [-2.553, 2.711, 5.751], [-1.276, 5.421, 5.743], [-0.012, 3.609, 7.02], [0.008, 0.012, 7.02], [-2.553, 3.618, 7.024], [-1.281, 4.519, 7.01], [-3.825, 4.527, 7.02], [-1.285, 0.895, 7.031], [1.291, 1.842, 8.3], [-0.011, 2.681, 8.29], [-1.278, 5.43, 8.311], [-2.538, 6.343, 8.304], [-1.29, 1.787, 8.32], [-2.56, 2.689, 8.318], [-0.07, 3.627, 9.512], [0.058, 0.11, 9.51], [-2.554, 3.684, 9.511], [-1.292, 4.48, 9.499], [-3.814, 4.567, 9.571], [1.267, 4.441, 9.647], [-1.286, 2.192, 11.165], [1.274, 2.697, 11.324], [-3.704, 3.567, 11.334], [-1.226, 4.706, 11.511], [-0.039, 0.882, 13.29], [-0.011, 3.563, 13.37], [-2.668, 5.346, 13.402], [-2.544, 2.72, 13.42], [-3.995, 3.592, 15.429], [-1.279, 4.538, 15.385], [1.215, 2.636, 15.477], [-1.265, 1.604, 15.404], [-0.008, 3.894, 17.469], [-0.027, 0.882, 17.469], [-2.466, 2.832, 17.465], [-2.305, 5.517, 17.47], [-3.982, 3.6, 19.505], [-1.281, 4.533, 19.552], [1.22, 2.642, 19.461], [-1.26, 1.618, 19.53]]}}], "notes_on_the_results": {"notes": ["the search could add or remove atoms at the chemical potentials given, as if from a reservoir, and the interface energy includes what that gained; had the two crystals been their only source, with pure elements left over, the same cells would give 3.54 J/m², or less if those elements reacted in turn"]}, "run_times": ["structure search with the learned potential PET-MAD, 3 runs (124 to 246 atoms): 618 to 1,192 s each on 16 vCPUs (AMD EPYC, Intel Xeon).", "r²SCAN relaxation in our DFT code, 3 runs (124 to 246 atoms): 302 to 1,588 s each on 16 vCPUs (Intel Xeon).", "r²SCAN single point in our DFT code (193 atoms): 1,645 s on 16 vCPUs (Intel Xeon).", "r²SCAN single point in our DFT code, 2 runs (124 to 246 atoms): 103 to 205 s each on 16 vCPUs (Intel Xeon)."]}